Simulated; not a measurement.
{"formula": "Ca3IrGa3", "space_group": "C2/m", "property": "orbital make-up of the electronic states", "method": {"name": "r²SCAN, with Löwdin's projections of the states", "program": "our DFT code", "known_error": "In our tests on 61 crystals, our DFT code and VASP agreed within 0.05 eV on a centre and 1 point on a share nine times in ten, but another choice of orbitals often changes a share by 10 to 60% of itself, and typically moves a centre by 0.1 eV, or by 0.3 for an early metal's d and 0.7 for a metal's p."}, "notes": ["Our DFT code projects the states on free atoms' orbitals, made orthogonal by Löwdin's method, and our own script averages over energy, so counts and shares are approximate.", "A shell's centre is the mean energy of the middle 80% of its filled states, over all its element's atoms, and its marks are the means around their 10% and 90% points. Its count includes its share of the bonds, so a formally empty shell has one too.", "Energies are from the Fermi level, and states are counted down to −12 eV, or −17 for Ga 4s and Ga 4p. A shell may have gaps between its marks, so its centre is a mean and needn't be a level. Weight in a distant band can pull a mark far out, and the centre too.", "Densities of states are of both spins, and are converged to about 5%, except beside narrow peaks and in dips. Those at the Fermi level are averaged over about 0.1 eV, so beside a steep edge they take in its tail.", "The rest of the states lies in shells that aren't named, such as most elements' outer s, or in no orbital, as between the atoms. Most metals' empty p shells aren't projected on, so their neighbours' counts and shares take in part of that weight.", "The empty d shell of Ca is projected on for the shares, and not for the counts.", "The d shell of Ca is wide enough to take in part of the neighbours' states, so its weight at the Fermi level can be too high.", "These states are calculated without spin–orbit coupling, which would split Ir 5d."], "values": {"filled_shells": {"Ir 5d": {"electrons_per_atom": 8.3, "centre_eV": -2.45, "lower_mark_eV": -4.1, "upper_mark_eV": -1.1}, "Ga 4s": {"electrons_per_atom": 1.4, "centre_eV": -6.25, "lower_mark_eV": -8.1, "upper_mark_eV": -2.3}, "Ga 4p": {"electrons_per_atom": 2.7, "centre_eV": -2.05, "lower_mark_eV": -5.2, "upper_mark_eV": -0.3}}, "states_at_the_fermi_level_per_eV_per_atom": 0.63, "mean_states_per_eV_per_atom_in_ranges_from_the_fermi_level": {"−1.5 to 0 eV": 0.57, "−0.3 to 0 eV": 0.67, "0 to 0.3 eV": 0.5, "0 to 1.5 eV": 0.52}, "shares_at_the_fermi_level_percent": {"Ga 4p": 49, "Ca 3d": 28, "Ir 5d": 13, "Ga 4s": 3, "the rest": 8}, "states_at_the_fermi_level_per_eV_per_atom_of_its_element": {"Ca 3d": 0.41, "Ir 5d": 0.56, "Ga 4s": 0.045, "Ga 4p": 0.72}}, "structure": {"cell": {"a": 10.775, "b": 4.441, "c": 14.603, "beta": 110.79}, "sites": [["Ca", "4i", 0.0248, 0, 0.3857], ["Ca", "4i", 0.1042, 0, 0.9235], ["Ca", "4i", 0.2529, 0, 0.2346], ["Ir", "4i", 0.26, 0, 0.5945], ["Ga", "4i", 0.3496, 0, 0.4568], ["Ga", "4i", 0.3962, 0, 0.9221], ["Ga", "4i", 0.4377, 0, 0.7583]], "relaxed_in": "r²SCAN", "starting_structure": "a calculated one from the Alexandria database"}, "ground_state": {"method": "r²SCAN", "program": "our DFT code", "energy_above_hull_meV_per_atom": 36, "magnetic_order": "none"}, "notes_on_the_results": {"notes": ["Within 1.5 eV of the Fermi level the density of states, per eV and atom and averaged over about 0.1 eV, is highest (0.74) at +1.45 eV. Within 1.5 eV of the Fermi level it is lowest (0.38) at +0.85 eV."]}, "run_times": {"this_property": ["Our DFT code, r²SCAN single point with density of states, 2 runs (14 atoms, 9×9×9 k-mesh, 16×16×16 k-mesh for the density of states): 3.5 to 4.1 min each on 16 vCPUs (AMD EPYC).", "Of these, the runs added for the analysis of the shells (methods run: r²SCAN) used 66 vCPU-minutes.", "Of these, the runs added for the analysis of the Fermi level (methods run: r²SCAN) used 56 vCPU-minutes.", "A calculation may also rest on runs that weren't added for it."]}}